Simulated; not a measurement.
{"formula": "SrHgBe2F8", "space_group": "C2/m", "property": "Bader charges", "method": {"name": "r²SCAN, with Bader's analysis of the density", "program": "our DFT code", "known_error": "In our tests on over 100 crystals, our DFT code's and VASP's mean charges of an element differed by 0.01 e in the median, and by about 0.3 e at most, in perchlorates, where our DFT code's match a calculation with all the electrons."}, "notes": ["Sites are numbered by element in the order of the structure's list, and are given only where an element's atoms differ by 0.05 e or more.", "A Bader charge is not an oxidation state: in a salt it's usually smaller, and in an alloy it also counts how the atoms share the space.", "Our own script averages the atoms' charges, and gives any maximum of the density on a bond between two like atoms of a non-metal or metalloid to those atoms.", "The values leave out spin–orbit coupling.", "The remaining notes are on the crystal's structure and ground state.", "The gap of a halide in r²SCAN is typically 25 to 35% too narrow, by our tests.", "With spin–orbit coupling a gap in r²SCAN is usually too narrow, so it needn't be nearer the real one than the gap without."], "values": {"mean_charges_e": {"Sr": 1.76, "Hg": 1.41, "Be": 1.78, "F": -0.84}, "charges_of_unlike_sites_e": {"F1": -0.8, "F2": -0.89, "F3": -0.84}, "mean_basin_volumes_Å3": {"Sr": 17.3, "Hg": 18.2, "Be": 1.3, "F": 15.1}}, "structure": {"cell": {"a": 7.626, "b": 5.334, "c": 7.969, "beta": 92.83}, "sites": [["Sr", "2a", 0, 0, 0], ["Hg", "2c", 0, 0, 0.5], ["Be", "4i", 0.3951, 0, 0.7441], ["F", "4i", 0.2831, 0, 0.5769], ["F", "4i", 0.3062, 0, 0.9146], ["F", "8j", -0.0084, 0.2584, 0.2566]], "relaxed_in": "r²SCAN", "starting_structure": "a calculated one from the Alexandria database"}, "ground_state": {"method": "r²SCAN", "program": "our DFT code", "energy_above_hull_meV_per_atom": 48, "magnetic_order": "none"}, "run_times": {"this_property": ["Our DFT code, r²SCAN single point with Bader charges (12 atoms, 256 k-points): 41 s on 4 vCPUs (Intel Xeon)."]}}